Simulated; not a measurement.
{"formula": "NiSi", "space_group": "Pnma", "property": "the elastic constants, and the bulk, shear and Young's moduli, in HSE06", "method": {"name": "small strains in HSE06, starting from the crystal as relaxed in HSE06", "program": "dft", "run_in": "HSE06", "as_run": ["The DFT code strained the relaxed crystal in HSE06. Its stresses are corrected for a coarse k-mesh by runs of r²SCAN. r²SCAN has next to no gap there, so that correction is rough."], "in_general": "The crystal is relaxed in HSE06, with D3 dispersion if its ground state is in HSE06+D3 or has layers, chains or molecules, and strained slightly along each independent direction, in its magnetic order. Each cell's atoms are relaxed on a coarse k-mesh, and r²SCAN's change of stress on a fine one corrects for that, except in magnetic, correlated or nearly gapless insulators. The moduli are Hill's means at 0 K. The DFT code relaxes the crystal and each strained cell's atoms, and gives the stresses. Our own scripts combine them and fit the constants."}, "caution": "Some of these results are doubtful; see the notes after them.", "values": {"bulk_modulus_in_HSE06_in_GPa": 185, "shear_modulus_in_HSE06_in_GPa": 95, "Young's_modulus_in_HSE06_in_GPa": 242}, "structure": {"cell": {"a": 5.1, "b": 3.352, "c": 5.516}, "sites": [["Ni", "4c", 0.0079, 0.25, 0.1873], ["Si", "4c", 0.1794, 0.25, 0.5866]], "relaxed_in": "HSE06", "starting_structure": "a measured one from the Crystallography Open Database"}, "notes_on_the_results": {"notes": ["The DFT code strained the relaxed crystal in HSE06. Its stresses are corrected for a coarse k-mesh by runs of r²SCAN. r²SCAN has next to no gap there, so that correction is rough.", "Elastic constants in GPa (atoms relaxed under strains of about 2%, x along a and y in the plane of a and b): C₁₁ = 300, C₁₂ = 178, C₁₃ = 94.5, C₂₂ = 252, C₂₃ = 161, C₃₃ = 261, C₄₄ = 130, C₅₅ = 146, C₆₆ = 143.", "A polycrystal, by Hill's mean: bulk modulus 185 GPa, shear modulus 94.6 GPa, Young's modulus 242 GPa, Poisson's ratio 0.28. The crystal is so anisotropic that the mean is only a rough guide, since Reuss's and Voigt's bounds put the shear modulus between 80.0 and 109 GPa.", "With 250 k-points on the coarse mesh in place of 128, the bulk and shear moduli are 185 and 95.8 GPa, and single strains' stiffnesses move by up to 8%.", "Held at the hybrid's lattice and not its own, and with its atoms relaxed, r²SCAN gives a bulk modulus of 188 GPa and a shear modulus of 93.6 GPa."], "on_the_method": {"caveats": ["With 250 k-points on the coarse mesh in place of 128, the bulk and shear moduli are 185 and 95.8 GPa, and single strains' stiffnesses move by up to 8%."]}}, "run_times": {"this_calculation": ["r²SCAN relaxation in a fixed cell for the elastic constants, 7 runs (8 atoms, 3,120 k-points): from 39 s to 2.1 min (both of those: 4 steps) on 16 vCPUs, summing to 11 min.", "HSE06 relaxation in a fixed cell for the elastic constants, 6 runs (8 atoms, 128 k-points): from 70 s to 4.6 min (both of those: 3 steps) on 16 vCPUs, summing to 13 min.", "r²SCAN single point for the elastic constants, 12 runs (8 atoms): from 9 s (128 k-points) to 13 s (250 k-points) on 4 vCPUs (Intel Xeon), summing to 2.2 min.", "r²SCAN single point for the elastic constants, 6 runs (8 atoms, 3,120 k-points): 19 to 24 s each on 16 vCPUs (AMD EPYC), summing to 2.1 min.", "HSE06 single point for the elastic constants, 6 runs (8 atoms, 250 k-points): 63 s to 2.2 min each on 16 vCPUs, summing to 10 min.", "Together these used 9.9 vCPU-hours."]}}